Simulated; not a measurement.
{"material": "amorphous Zr₅₃Hf₃₄P₁₃", "nominal_atomic_percent": {"Hf": 34.0, "P": 13.0, "Zr": 53.0}, "how_its_cells_were_made": "The learned potential PET-MAD-S 1.6 cooled 6 melts of about 100 atoms (starting temperature 2800 to 3100 K) at 31 to 34 K/ps, with its pressure corrected to DFT's, to 45% of their starting temperature, and then to 300 K in a few ps. VASP, in r²SCAN at one k-point, without spin, then relaxed each glass's atoms and volume at 0 K. So fast a quench leaves more disorder than a real glass has, and the composition may really crystallise or unmix.", "cells": 5, "density": {"method": "The volume that VASP's r²SCAN gave after the learned potential's quench.", "known_error": "Against 31 measured amorphous metals it was 3% high on average, and its root-mean-square error in a change was 9%.", "g_per_cm3": 8.75}, "resistivity": {"method": "Calculated by the Kubo–Greenwood formula, in r²SCAN without spin, by our plane-wave PAW DFT code, at 500 eV on a shifted 3×3×3 mesh. The formula's delta function is broadened to a half-width of 0.1 eV at 1/e of its height. The cells' conductivities are averaged over the axes and then over the cells. The structure is VASP's relaxed one, with no thermal motion, so the temperature enters only by the Fermi function. Spin–orbit coupling, localisation beyond the cell, and a real sample's impurities, voids and surfaces are left out.", "known_error": "It narrowly missed our bar on 93 measured amorphous metals with under 40% of Mn, Fe and Co. It was about 10% low on average, and the root-mean-square error of the logarithm was 26% (32% among films), against 53% for one constant. By a split made afterwards, the 71 that are based on transition metals give 21% against 28%, with 83% of clearly different pairs in the right order, where our bar is 85%. All ten that measure over 300 µΩ cm came out at 0.4 to 0.7 of that. Only one of the 93 held nitrogen, and none was a boride or phosphide of an early transition metal.", "numerical_tests": "In tests on other cells, a 4×4×4 mesh moved seven resistivities by −2 to +7%. In PBEsol, 200 atoms moved three glasses' by about 1%, and raised a better conductor's by 19%. Our own sum on VASP's matrix elements agreed within 3% in three cells, in r²SCAN and PBEsol.", "cautions": ["Some of these results are doubtful; see the notes after them."], "at_300_k_microohm_cm": 177.0, "its_standard_error_over_the_cells": 3.0, "by_cell_microohm_cm": {"1": 185.0, "2": 170.0, "3": 182.0, "4": 175.0, "5": 172.0}, "at_other_broadenings_microohm_cm": {"0.05 eV": 179.0, "0.2 eV": 172.0, "0.4 eV": 166.0}, "notes_on_the_results": {"cautions": ["In cell 3, Bragg reflections are stronger than in most of our glasses, and such partial order can lower the resistivity.", "In cells 1 and 3, the program found no broadening at which the conductivity is level at 300 K.", "Among the checked alloys that were calculated at 100 to 200 µΩ cm, one constant did as well as this method (22%), so a small difference from another such alloy may not be real."]}}, "thermal_conductivity": {"method": "The electrons' part is from the same Kubo–Greenwood sums, in r²SCAN without spin, by our plane-wave PAW DFT code. The vibrations' part is by the harmonic theory of Allen and Feldman, in r²SCAN without spin, by our plane-wave PAW DFT code. That relaxed the atoms of cells 1 and 2 again, and found the force constants by perturbation theory, at 500 eV and Γ with the levels smeared by 0.2 eV. They were interpolated to 4×4×4 wavevectors, and the theory's delta function was given a standard deviation of 0.43 to 0.45 meV. The structure is frozen at every temperature. Anharmonicity and the long free paths of sound waves are left out.", "known_error": "It failed our check on 17 totals from laboratories, with a root-mean-square error of the logarithm of 44%, against 42% for a guess from one resistivity for all. Without one paper's three Fe–Sn films, whose values are indirect, those are 27 and 39%. By a split made afterwards, the seven non-magnetic ones, all bulk glasses of Zr or Pd, give 9 and 15%, but are too few to judge by. The electrons' part has the resistivity's error. In five non-magnetic glasses the vibrations' part was 0.4 to 0.8 of what the measured total leaves after the Wiedemann–Franz law. Only room temperature was compared.", "cautions": ["Some of these results are doubtful; see the notes after them."], "total_at_300_k_w_per_m_k": 4.59, "electrons_part_at_300_k_w_per_m_k": 4.16, "their_lorenz_number_v2_per_k2": 2.45e-08, "vibrations_part_at_300_k_w_per_m_k": 0.42, "total_by_temperature_w_per_m_k": {"100 K": 1.75, "150 K": 2.47, "200 K": 3.18, "250 K": 3.88, "300 K": 4.59, "400 K": 6.01, "500 K": 7.45, "600 K": 8.91}, "notes_on_the_results": {"cautions": ["In cell 1, some interpolated modes away from Γ are imaginary, and are left out."]}}, "thermopower": {"method": "The same Kubo–Greenwood sums, in r²SCAN without spin, by our plane-wave PAW DFT code.", "known_error": "It isn't converged in the mesh or the broadening, and halving or doubling that flipped its sign in about a third of 270 alloys. In three papers' nine glasses, eight of them based on Ca or Ga, its sign was right, and its root-mean-square error was 4 µV/K, against 6 for guessing zero. It didn't follow their changes with composition.", "at_300_k_microvolt_per_k": 2.0, "its_standard_error_over_the_cells": 1.0, "at_other_broadenings_microvolt_per_k": {"0.05 eV": 2.0, "0.2 eV": 1.6}}, "density_of_states": {"method": "Our sums over the same levels, in r²SCAN without spin, by our plane-wave PAW DFT code, each broadened by exp(−x²/s²) with s = 0.15 eV, and counting both spins.", "known_error": "It wasn't checked against measurements. A measured Sommerfeld coefficient is larger than the bare one, by the electrons' coupling to vibrations and spins.", "at_the_fermi_level_per_ev_and_atom": 0.96, "bare_sommerfeld_coefficient_mj_per_k2_and_mole_of_atoms": 2.3, "by_depth_below_the_fermi_level_per_ev_and_atom": {"0.5 eV": 1.16, "1 eV": 1.16, "1.5 eV": 1.06, "2 eV": 0.87, "2.5 eV": 0.7, "3 eV": 0.36, "3.5 eV": 0.26, "4 eV": 0.43, "4.5 eV": 0.46, "5 eV": 0.39, "5.5 eV": 0.3, "6 eV": 0.09, "6.5 eV": 0.0, "7 eV": 0.0, "7.5 eV": 0.0, "8 eV": 0.0}}, "thermodynamics": {"method": "Our harmonic sums over the modes of cells 1 and 2, in r²SCAN without spin, by our plane-wave PAW DFT code, at constant volume and with no part for electrons or spins.", "known_error": "They weren't checked against measurements. They leave out anharmonicity, expansion, the glass transition and the configurational entropy.", "heat_capacity_j_per_g_k": {"100 K": 0.155, "150 K": 0.185, "200 K": 0.199, "250 K": 0.206, "300 K": 0.21, "400 K": 0.215, "500 K": 0.217, "600 K": 0.218}, "vibrational_entropy_at_300_k_j_per_k_and_mole_of_atoms": 38.3, "zero_point_energy_mev_per_atom": 26.9}, "notes_on_the_results": {"remarks": ["One melt gave no relaxation. The relaxation stalled."]}, "run_times": ["r²SCAN ground state and Kubo–Greenwood sums in our DFT code, 5 runs (96 to 103 atoms): 447 to 545 s each on 16 vCPUs (AMD EPYC).", "r²SCAN relaxation, perturbation theory and Allen–Feldman sums in our DFT code, 2 runs (96 to 102 atoms): 4,799 to 4,911 s each on 16 vCPUs (AMD EPYC)."]}